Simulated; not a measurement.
{"step": "Rh(CH2CHCH2)(CO)2* → Rh(CH2CHCH2)(CO)* + CO*", "face": "Rh(100)", "about": "Part of a network of reactions for the thermal atomic layer deposition of Rh on itself. The slab was cut from the crystal at rev-vdW-DF2's lattice (a = 3.811 Å), and is 7.6 Å thick, with its lowest 60% of atoms held. In rev-vdW-DF2 its surface energy is 14% above that of the lowest face that was tried, (111). In rev-vdW-DF2's tests of this slab with Cl, CO and an adatom, a finer k-mesh than the energies' moved an energy of adsorption by up to 0.01 eV (0.6%), a wider cell (where the site was the same) by 0.007 eV (0.4%), and more held layers by 0.02 eV (1.1%), where the percentages are of those energies' mean size.", "method": "Plane-wave PAW DFT in our DFT code. rev-vdW-DF2 made the structures and vibrations, from starts that learned potentials proposed, and r²SCAN+rVV10, optB88-vdW and RPBE are single points on those structures. optB88-vdW is close kin to rev-vdW-DF2, so their agreement shows little, and RPBE has no dispersion, so it binds large fragments too weakly. A star marks what is adsorbed. Each fragment is alone in its cell on a clean face, where a film that grows is crowded and rough. Energies are electronic, with no zero-point energy unless they say so. The slab is Rh80, with its lowest 48 atoms held, in a cell of 1.16 nm² by 25 Å, with a dipole correction. Its k-mesh is 2×2 shifted for structures and 3×3 for energies, which are extrapolated from a Gaussian smearing of 0.2 eV. Each energy had a search for lower electronic states. rev-vdW-DF2's also tested for a magnet, and the other methods have spin only where it found one. Wavenumbers are with the slab held still, so by the reduced mass the stretch of a bond to one of its atoms is too low, by up to about half where that atom is much the lighter. Reactants and products are each at their lowest found, and apart, from runs that aren't among those timed here. For a metal complex that any cycle doses, a whole silane, H2, O2, O3 and N2O, that is only among the forms in which it lands from the gas. Free molecules and solids were relaxed in rev-vdW-DF2 too, in cells and meshes of their own, and each method has one cutoff for them and the slab. Atoms count as bonded within 1.22 times the sum of their covalent radii plus 0.1 Å, and hollows of different stacking aren't told apart.", "search": "The learned potential PET-MAD began 18 scans and 40 guesses with the bonds half made, and refined the lowest, which it also tried at 24 other places. Another learned potential climbed from 32 copies of the lowest tops. DFT tried 4 of the lowest paths, and a lower one may exist. Moves between sites and conformers are taken to be faster than the step. One calculator jumped between all these structures, which is the likely cause of any warning on its trajectory's energy.", "known_errors": ["Against 15 barriers of small molecules on Ru, Rh, Ir and NiAl, derived from measurements (three are those of functionals that match molecular beams, one of them RPBE), the mean absolute error was 0.41 eV (46% of the mean size) in rev-vdW-DF2, 0.50 (55%) in r²SCAN+rVV10, 0.35 (39%) in optB88-vdW and 0.16 (18%) in RPBE. On average rev-vdW-DF2 put the 7 from the gas 0.56 eV (77%) too low, the 5 splittings on the surface 0.29 eV (31%) too low and the 3 recombinations 0.28 eV (22%) too high. In rev-vdW-DF2, 29 differences between them of over 0.2 eV (0.87 on average) were 58% off, and 86% had the right sign. So rev-vdW-DF2 missed our pass mark (0.2 eV and 25%, with differences under 50% off and 85% right in sign). RPBE met it. Trends between faces are barely tested. No measured case had a halogen, a precursor or a large ligand, or was on Mo or a silicide.", "In all 26 whole reactions that were checked against tabulated enthalpies (of metal halides, carbonyls and RuO₄), all four methods put the way from the gaseous precursor to the film too far uphill, by a mean 1.6 to 1.9 eV a molecule (47% to 57% of the mean size). Their spread doesn't show this error, and how it's shared among the steps is unknown.", "A random 162 steps were searched again on PET-MAD alone, about three times as hard and from another seed. In rev-vdW-DF2 its top was over 0.1 eV lower (about 14% of a typical barrier) in 24, and that much higher in 11. Only 10 of the lower ones were converged saddles that lead to the products, and those were at most 0.5 eV lower.", "As a test of the program alone, VASP made r²SCAN+rVV10 single points on the same structures for 1099 steps of smaller fragments without spin. Its barriers differed from our DFT code's by a mean 0.004 eV (0.6% of their mean size), and by at most 0.03."], "outcome": "The top is a saddle that was converged on DFT's forces, with a negative curvature along its mode. DFT relaxations from its two sides gave the structures before and after it. Those could stop at 0.05 eV/Å, so either may be a shelf and no true minimum.", "top_above_the_reactants_eV": {"rev-vdW-DF2": 0.15, "r²SCAN+rVV10": 0.14, "optB88-vdW": 0.09, "RPBE": 0.08, "range": "0.07 eV, 61% of their mean size (0.06 eV without RPBE)"}, "top_above_the_free_molecule_eV": {"rev-vdW-DF2": -3.58, "r²SCAN+rVV10": -4.22, "optB88-vdW": -3.5, "RPBE": -1.64, "range": "2.58 eV, 80% of their mean size (0.72 eV without RPBE)", "signs": "agree"}, "reaction_energy_eV": {"rev-vdW-DF2": -0.24, "r²SCAN+rVV10": -0.26, "optB88-vdW": -0.27, "RPBE": -0.25, "range": "0.03 eV, 12% of their mean size (0.03 eV without RPBE)", "signs": "agree"}, "rates": {"about": "By transition-state theory, at kT/h over the highest in free energy of the top and the two sides, with no tunnelling, diffusion or count of equivalent paths. Where two fragments meet, a constant is per site, and is to be multiplied by both coverages. The adsorbate's atoms vibrate harmonically on a rigid slab, with imaginary modes and those under 50 cm⁻¹ raised to that, which understates the entropy of what is loosely bound.", "°C": [200, 300, 400], "forward": {"rev-vdW-DF2_zero_point_change_to_the_top_eV": -0.02, "rev-vdW-DF2_prefactor_over_the_top_at_300_°C_per_s": "3.1e+13", "log10_rate_constant_per_s": {"rev-vdW-DF2": [12.2, 12.4, 12.6], "r²SCAN+rVV10": [12.2, 12.5, 12.6], "optB88-vdW": [12.8, 12.9, 13.0], "RPBE": [12.9, 13.0, 13.1], "range": [0.7, 0.6, 0.5], "range_without_RPBE": [0.6, 0.5, 0.4]}}, "backward": {"rev-vdW-DF2_zero_point_change_to_the_top_eV": 0.02, "rev-vdW-DF2_prefactor_over_the_top_at_300_°C_per_s": "6.9e+12", "log10_rate_constant_per_s": {"rev-vdW-DF2": [8.5, 9.3, 9.8], "r²SCAN+rVV10": [8.4, 9.2, 9.7], "optB88-vdW": [8.9, 9.6, 10.1], "RPBE": [9.2, 9.8, 10.3], "range": [0.8, 0.6, 0.6], "range_without_RPBE": [0.5, 0.4, 0.4]}}, "from_the_gas": {"about": "Of an ideal gas that is trapped at every collision, and then either leaves or takes this step, on 15 sites a nm².", "collisions_per_site_and_s_at_10_Pa": [5700.0, 5200.0, 4800.0], "log10_chance_per_collision": {"rev-vdW-DF2": [0.0, 0.0, 0.0], "r²SCAN+rVV10": [0.0, 0.0, 0.0], "optB88-vdW": [0.0, 0.0, 0.0], "RPBE": [0.0, 0.0, 0.0], "range": [0.0, 0.0, 0.0], "range_without_RPBE": [0.0, 0.0, 0.0]}}}, "in_rev-vdW-DF2": {"apart": {"Rh(CH2CHCH2)(CO)2*": "Rh to 4 Rh; C to 2 Rh (×2); H to 1 Rh; C to 1 Rh", "Rh(CH2CHCH2)(CO)*": "Rh to 4 Rh; C to 1 Rh (×4)", "CO*": "C to 2 Rh"}, "along_the_path": {"before": {"eV_against_the_top_on_the_structures_mesh": -0.07, "parting_Rh1–C10_Å": 2.07, "bonded": "Rh to 4 Rh; C to 2 Rh; C to 1 Rh (×3)"}, "top": {"eV_against_the_top_on_the_structures_mesh": 0.0, "parting_Rh1–C10_Å": 2.51, "bonded": "Rh to 4 Rh; C to 2 Rh; C to 1 Rh (×3)"}, "after": {"eV_against_the_top_on_the_structures_mesh": -0.32, "parting_Rh1–C10_Å": 3.31, "bonded": "Rh to 4 Rh; C to 1 Rh (×3); C to 2 Rh"}}, "at_the_top": {"bonds_to_the_slab_Å": {"Rh1–Rh(s)": [2.57, 2.6, 2.68, 2.73], "C2–Rh(s)": [2.21, 2.53], "C5–Rh(s)": [2.17], "C7–Rh(s)": [2.12], "C10–Rh(s)": [1.86]}, "own_bonds_Å": {"C2–C5": 1.43, "Rh1–C7": 2.39, "C5–C7": 1.47, "Rh1–H9": 1.89, "C7–H9": 1.16, "Rh1–C10": 2.51, "C10–O11": 1.17, "Rh1–C12": 1.85, "C12–O13": 1.16}, "bader_charge_e": -0.37, "bader_charges_e": {"Rh1": 0.23, "C2": -0.16, "C5": -0.06, "C7": -0.17, "C10": 0.89, "O11": -1.1, "C12": 0.93, "O13": -1.11}, "work_function_eV": {"clean": 5.37, "with_it": 5.17}, "d_band_centre_of_the_bonded_atoms_when_clean_eV": -1.69, "largest_move_of_a_slab_atom_Å": 0.2, "wavenumbers_cm-1": "95i 31 38 58 81 101 109 142 152 188 222 304 348 382 384 392 407 424 466 480 646 707 823 899 918 984 1103 1172 1248 1320 1333 1390 1904 1964 2315 2789 2987 3010 3077", "structure_Å": "Rh1 0.00 0.00 1.85; C2 -4.00 -0.38 1.99; H3 -3.45 0.59 2.08; H4 -5.01 -0.37 2.41; C5 -3.22 -1.57 2.15; H6 -3.72 -2.45 2.57; C7 -1.75 -1.60 2.18; H8 -1.34 -2.54 2.57; H9 -1.39 -0.75 2.89; C10 1.72 -1.82 2.00; O11 1.98 -2.11 3.10; C12 0.66 1.39 2.87; O13 1.03 2.27 3.53; Rh(s) -1.31 -1.56 0.11; Rh(s) -1.30 1.23 0.00; Rh(s) 1.47 -1.58 0.18; Rh(s) 1.43 1.20 0.04; Rh(s) -3.98 -1.54 0.11; Rh(s) -4.00 1.21 0.03"}}, "doubts": ["Some of these results are doubtful; see the notes after them."], "notes_on_the_results": {"doubts": ["On PET-MAD the molecule broke as it landed in 22 of 112 tries, so it probably also has a faster way to split than this one."]}, "run_times": ["a search for a fragment's poses with the learned potential PET-MAD (93 atoms): 1,747 s on 16 vCPUs (AMD EPYC).", "a search for a step's saddles with the learned potential PET-MAD (93 atoms): 1,780 s on 16 vCPUs (Intel Xeon).", "rev-vdW-DF2 search for a saddle and its ends in our DFT code, with the learned potential PET-MAD choosing the steps, 2 runs (93 atoms): 1,307 to 1,809 s each on 16 vCPUs (AMD EPYC, Intel Xeon).", "rev-vdW-DF2 relaxation of a slab in our DFT code (80 atoms): 67 s on 16 vCPUs (Intel Xeon).", "rev-vdW-DF2 single point on a slab in our DFT code, with a search for lower electronic states, 3 runs (80 to 93 atoms): 36 to 518 s each on 16 vCPUs (AMD EPYC).", "r²SCAN+rVV10 single point on a slab in our DFT code, with a search for lower electronic states, 2 runs (80 to 93 atoms): 157 to 230 s each on 16 vCPUs (AMD EPYC).", "optB88-vdW single point on a slab in our DFT code, with a search for lower electronic states, 2 runs (80 to 93 atoms): 84 to 129 s each on 16 vCPUs (AMD EPYC, Intel Xeon).", "RPBE single point on a slab in our DFT code, with a search for lower electronic states, 2 runs (80 to 93 atoms): 123 to 153 s each on 16 vCPUs (Intel Xeon).", "searches for saddles and their ends with a learned potential, and not DFT (93 atoms): 23 s on one shared H100.", "rev-vdW-DF2 force constants of an adsorbate by finite differences in our DFT code, 3 runs (93 atoms): 557 to 698 s each on 16 vCPUs (AMD EPYC)."]}